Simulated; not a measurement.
{"formula": "Hg4BeSe5", "space_group": "I-4", "property": "relaxed structure and formation energy", "method": {"name": "r²SCAN+rVV10", "program": "our DFT code", "known_error": "On compounds with a large volume per atom in our tests, it missed measured formation enthalpies by 0.06 eV per atom and volumes by 1.7% on average. Its competing phases and elements may have used any of our builds. Put on one zero, their energies agreed within 0.13 meV per atom in nine of ten, but about one magnetic run in fifty ended in another state."}, "notes": ["A learned potential took the relaxation's first steps, and DFT finished it. No distortion of lower symmetry was looked for, except any that an order of spins or orbitals brings, so the crystal may be unstable against one.", "The hull is built from a list of measured and predicted phases of these elements, in the same method. Most of those were relaxed by a learned potential and then loosely by DFT, which in a few left the potential's cell as it was.", "A label such as Se1 counts that element's sites, in the structure's order.", "The formation energy is relative to solid Hg, hcp Be and trigonal Se.", "Our list of phases has no other structure of this formula, so none was compared.", "With spin–orbit coupling a gap in r²SCAN+rVV10 is usually too narrow, so it needn't be nearer the real one than the gap without."], "caution": "Some of these results are doubtful; see the notes after them.", "structure": {"cell": {"a": 9.336, "c": 5.957}, "sites": [["Hg", "8g", 0.1011, 0.2874, 0.4983], ["Be", "2a", 0, 0, 0], ["Se", "2c", 0, 0.5, 0.25], ["Se", "8g", 0.0843, 0.8201, 0.789]], "relaxed_in": "r²SCAN+rVV10", "before_relaxation": {"source": "a calculated one, made by putting other elements into a structure from the Materials Project or the Crystallography Open Database and relaxing it with the learned potential PET-OMat", "space_group": "I-4", "cell": {"a": 9.528, "c": 6.037}, "sites": [["Hg", "8g", 0.1016, 0.2888, 0.4998], ["Be", "2a", 0, 0, 0], ["Se", "2c", 0, 0.5, 0.25], ["Se", "8g", 0.0841, 0.8217, 0.7889]]}}, "values": {"formation_energy_eV_per_atom": -0.357, "energy_above_hull_meV_per_atom": 35, "cohesive_energy_eV_per_atom": 2.39, "band_gap_eV": 0.12, "gap_is_direct": true, "least_direct_gap_eV": 0.12, "density_g_per_cm3": 7.72, "volume_Å3_per_atom": 25.96, "magnetic_order": "none", "formation_energy_with_spin_orbit_eV_per_atom": -0.367, "band_gap_with_spin_orbit_eV": 0.0, "states_at_fermi_level_with_spin_orbit_per_eV_per_atom": 0.008, "dimensions_of_bonding": 3, "is_polar": false, "nearest_neighbours_Å": {"Be–Se": 2.24, "Hg–Se": 2.65}, "neighbours": {"Hg": "4 Se (2 at 2.65, 1 at 2.66 and 1 at 2.69 Å) [HgSe₄ tetrahedron, angles 102 to 115°]", "Be": "4 Se at 2.24 Å [BeSe₄ tetrahedron]", "Se1": "4 Hg at 2.65 Å", "Se2": "1 Be at 2.24 Å and 3 Hg (1 at 2.65, 1 at 2.66 and 1 at 2.69 Å)"}, "lowest_mixture_of_other_formulas": [{"formula": "HgSe", "space_group": "P3_221", "share_of_atoms": 0.8, "formation_energy_eV_per_atom": -0.254, "structure_is_from": "the Materials Project"}, {"formula": "BeSe", "space_group": "F-43m", "share_of_atoms": 0.2, "formation_energy_eV_per_atom": -0.943, "structure_is_from": "the Materials Project"}], "energy_above_that_mixture_meV_per_atom": 35}, "notes_on_the_results": {"notes": ["The values with spin–orbit coupling rest on a further run, with no atom moved. All the others leave it out. In our tests on six compounds, our DFT code and VASP differed by 0.01 eV per atom on average in the coupling's effect on the formation energy. The states at the Fermi level that it has with the coupling are averaged over about 0.1 eV, and the mesh of k-points doesn't resolve so few.", "With a gap as narrow as this crystal's, r²SCAN+rVV10 can put the wrong valley lowest, as it does in Ge.", "Through its 4 Se, Hg shares corners with 9 Hg (Hg–Se–Hg 99 to 112°) and 3 Be. Through its 4 Se, Be shares corners with 12 Hg.", "The HgSe in the mixture lies 24 meV per atom below its usual form, which is in space group F-43m (COD 9000047).", "No moments survive from a start with parallel spins.", "The band gap is direct, at Γ.", "With spin–orbit coupling any gap is at most 0.04 eV.", "In r²SCAN+rVV10, a gap as narrow as this crystal's is often half the real one, or less."]}, "run_times": {"relaxation_and_ground_state": ["The learned potential PET-MAD, first guess at the structure, which DFT may not use (10 atoms): 9 s on 4 vCPUs (AMD EPYC).", "Our DFT code, r²SCAN+rVV10 single point, 6 runs (10 atoms): from 10 s (32 k-points, spin-polarised) to 33 s (192 k-points) on 4 vCPUs (AMD EPYC), summing to 1.8 min.", "Our DFT code, r²SCAN+rVV10 relaxation (10 atoms, 160 k-points, 5 steps): 17 s on 16 vCPUs (AMD EPYC).", "Our DFT code, r²SCAN+rVV10 single point with band energies (10 atoms, 96 k-points, bands at 91 k-points): 15 s on 16 vCPUs (AMD EPYC).", "Our DFT code, r²SCAN+rVV10 single point with band energies, 2 runs (10 atoms, 96 k-points, bands at 3 k-points): 9 to 19 s each on 4 vCPUs (AMD EPYC).", "Our DFT code, r²SCAN+rVV10+SOC single point with band energies (10 atoms, 45 k-points, bands at 7 k-points): 14 s on 16 vCPUs (AMD EPYC).", "Our DFT code, r²SCAN+rVV10+SOC single point with density of states (10 atoms, 81 k-points, 648-point k-mesh for the density of states): 2.0 min on 16 vCPUs (AMD EPYC).", "Together these used 54 vCPU-minutes."]}}